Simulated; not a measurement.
{"material": "amorphous Ge₃₀Se₇₀", "nominal_atomic_percent": {"Ge": 30.0, "Se": 70.0}, "how_its_cells_were_made": "A learned potential (a NEP) cooled 6 melts of about 100 atoms (starting temperature 1200 K) at 0.7 K/ps, under 0.3 GPa, and another, PET-MAD, annealed them. VASP, in r²SCAN+rVV10 without spin, then relaxed each glass's atoms and volume at 0 K. The melts were cooled under a load, which was chosen to bring six trial glasses near their measured densities. So fast a quench leaves more disorder than a real glass has, and the composition may really crystallise or unmix.", "cell": "Number 5 of 6. One cell's values scatter about the glass's.", "atoms_in_the_cell": {"Ge": 30, "Se": 70}, "structure": {"method": "A learned potential's quench, last relaxed in r²SCAN+rVV10 by our DFT code.", "cubic_cell_side_angstrom": 14.714, "positions_angstrom": {"Ge": [[8.73, 6.68, 1.98], [4.42, 11.28, 8.78], [11.21, 0.8, 4.25], [1.55, 4.9, 1.32], [9.06, 7.89, 13.47], [6.17, 8.83, 8.02], [8.59, 8.61, 5.45], [13.96, 5.89, 10.66], [11.77, 0.83, 0.48], [2.89, 1.6, 5.42], [12.09, 14.56, 9.47], [13.35, 11.52, 8.23], [2.22, 5.42, 9.73], [10.68, 12.91, 12.91], [9.76, 1.74, 9.36], [3.59, 11.7, 1.26], [10.88, 10.16, 6.91], [1.72, 12.61, 9.75], [4.69, 14.24, 11.08], [0.94, 9.78, 2.65], [0.44, 6.99, 4.45], [8.92, 2.87, 5.92], [2.7, 4.12, 13.05], [3.94, 14.11, 3.62], [13.02, 12.71, 2.25], [1.96, 4.38, 6.44], [6.99, 3.7, 2.73], [7.73, 14.46, 11.43], [13.77, 3.8, 13.91], [8.92, 6.85, 10.59]], "Se": [[1.13, 7.36, 10.54], [3.72, 11.89, 11.09], [4.68, 0.25, 1.51], [3.01, 12.94, 7.76], [11.32, 11.26, 1.43], [13.79, 14.33, 0.72], [2.55, 9.61, 0.92], [6.51, 7.3, 1.46], [0.3, 4.01, 9.63], [12.09, 2.22, 9.55], [3.92, 4.54, 11.09], [8.23, 3.08, 8.22], [8.07, 5.91, 12.64], [12.92, 5.74, 12.77], [12.06, 13.33, 4.35], [9.03, 0.63, 5.18], [5.34, 11.84, 14.33], [11.02, 3.95, 5.45], [9.92, 14.24, 8.58], [10.09, 8.71, 11.5], [13.72, 13.84, 7.86], [0.25, 11.92, 3.34], [9.8, 8.13, 7.43], [6.74, 11.14, 8.45], [10.46, 5.42, 9.38], [12.34, 6.82, 9.17], [9.83, 14.32, 14.58], [4.34, 3.17, 14.42], [2.94, 1.02, 10.54], [14.64, 5.61, 6.29], [5.71, 9.71, 13.49], [1.71, 0.14, 4.02], [1.05, 14.45, 11.07], [2.5, 13.66, 0.69], [11.83, 11.03, 13.89], [9.6, 6.9, 4.17], [8.9, 4.4, 1.5], [4.97, 0.43, 5.52], [3.51, 5.6, 7.76], [2.19, 6.47, 2.97], [11.15, 11.2, 9.04], [8.72, 12.32, 11.71], [5.94, 0.15, 12.96], [13.97, 4.28, 1.5], [11.9, 2.42, 13.47], [1.99, 6.13, 14.06], [10.47, 7.62, 0.63], [13.18, 10.15, 6.3], [6.28, 8.25, 5.71], [6.38, 14.35, 9.43], [6.9, 1.47, 2.03], [6.7, 7.24, 9.71], [11.05, 2.11, 2.29], [1.59, 2.21, 7.33], [5.39, 5.51, 2.62], [14.04, 8.4, 1.58], [1.57, 9.07, 4.86], [12.47, 2.13, 5.76], [13.04, 7.52, 3.5], [2.8, 2.83, 1.43], [9.4, 10.85, 5.16], [8.99, 1.72, 11.61], [12.6, 13.45, 11.54], [7.8, 9.53, 14.6], [4.23, 11.76, 3.58], [0.3, 10.72, 9.76], [3.03, 3.77, 4.44], [3.79, 9.05, 8.38], [0.85, 2.61, 12.95], [7.12, 4.1, 5.1]]}}, "density": {"method": "The volume that VASP's r²SCAN+rVV10 gave after the learned potential's quench.", "known_error": "It was about 4% under the measured density in 32 chalcogenide glasses and films.", "g_per_cm3": 4.02}, "thermal_conductivity": {"method": "Calculated by the harmonic theory of Allen and Feldman, in r²SCAN+rVV10 without spin, by our plane-wave PAW DFT code. That relaxed the cell's atoms again at its volume, to 0.003 eV/Å, and found its force constants by perturbation theory, at 300 eV and Γ. They were interpolated to 4×4×4 wavevectors, with the long-ranged forces of the Born charges. A mode's diffusivity sums its couplings to the others by the heat flux, and we gave that sum's delta function a Gaussian's standard deviation of 0.41 meV, which is four spacings of the lower half of the modes. The modes have Bose–Einstein statistics, and the structure is frozen at every temperature. Anharmonicity, the long free paths of sound waves, any electrons' heat and a film's interfaces are left out.", "known_error": "It usually reads low, and it failed its check on changes. For about 35 chalcogenide glasses and films at room temperature, it gave a median of about 0.75 of the measured value, and 0.6 to 1.15 for eight in ten. Most bulk selenides read about 0.7, as did Ge₂Sb₂Te₅, the best-measured film, while one laboratory's films and two Te-rich glasses mostly read high. It followed the changes among bulk Ge–Ga–Se glasses, but among like tellurides it did worse than assuming none. Other temperatures are unchecked, and many such glasses soften or crystallise below 600 K.", "at_300_k_w_per_m_k": 0.144, "along_x_y_and_z_at_300_k_w_per_m_k": [0.131, 0.142, 0.157], "by_temperature_w_per_m_k": {"100 K": 0.125, "150 K": 0.135, "200 K": 0.14, "250 K": 0.142, "300 K": 0.144, "400 K": 0.145, "500 K": 0.146, "600 K": 0.146}}, "dielectric_response": {"method": "Perturbation theory in r²SCAN+rVV10 by our DFT code, on one shifted k-point, with the ions' part from the harmonic modes at Γ. One soft mode can dominate that part in a cell.", "known_error": "These weren't checked against measurements, and defect levels in a quenched cell's gap can inflate them. In 99 chalcogenide cells the electronic constant was a median 6% above that of a method in VASP, and the static one 9%.", "electronic_dielectric_constant": 5.91, "static_dielectric_constant": 8.39, "mean_born_charges_e": {"Ge": 2.35, "Se": -1.01}}, "run_times": ["r²SCAN+rVV10 relaxation, perturbation theory with a field and Allen–Feldman sums in our DFT code (100 atoms): 1,313 s on 16 vCPUs (AMD EPYC)."]}